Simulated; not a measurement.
{"formula": "Y2CoIr4P3", "space_group": "P-4m2", "property": "Mössbauer parameters", "of": {"nucleus": "193Ir"}, "method": {"name": "r²SCAN", "program": "dft", "known_error": "These runs use the DFT code's usual PAW data, as the ground state did."}, "notes": ["The hyperfine field rests on the calculated magnetic order, leaves out its orbital and dipolar parts, which can be as large, and isn't given as a value. It has hardly been tested at this nucleus, and may be several times off.", "Spin–orbit coupling is left out, which can move the gradients at and beside Ir. In our tests it moved some heavy elements' by next to nothing, and Bi's in Bi₂Se₃ by over half.", "The gradients are those of the magnetic state, whose order, uneven filling of the orbitals or slight distortion can give a site a gradient or an asymmetry that the structure's symmetry forbids.", "The remaining notes are on the crystal's structure and ground state.", "r²SCAN puts the magnetic metals Cr, Fe and Co too low in energy beside many of their compounds, so one that has been made can seem unstable, most of all where that element is among its competing phases.", "r²SCAN can give a metal moments that are too large, or that the real one lacks, and can choose the wrong order."], "caution": "The crystal's structure or ground state is in some doubt; see the notes after the results.", "structure": {"cell": {"a": 4.032, "c": 9.804}, "sites": [["Y", "2g", 0, 0.5, 0.2458], ["Co", "1a", 0, 0, 0], ["Ir", "1c", 0.5, 0.5, 0.5], ["Ir", "1d", 0, 0, 0.5], ["Ir", "2g", 0, 0.5, 0.8699], ["P", "1b", 0.5, 0.5, 0], ["P", "2g", 0, 0.5, 0.6385]], "relaxed_in": "r²SCAN", "starting_structure": "a calculated one from the Alexandria database"}, "values": {"sites": {"Ir1": {"isomer_shift_mm_per_s": -0.79, "quadrupole_splitting_mm_per_s": -1.51, "Vzz_1e21_V_per_m2": -9.79, "asymmetry": 0, "Vzz_axis": "along c", "contact_hyperfine_field_T": null}, "Ir2": {"isomer_shift_mm_per_s": -0.85, "quadrupole_splitting_mm_per_s": -1.3, "Vzz_1e21_V_per_m2": -8.43, "asymmetry": 0, "Vzz_axis": "along c", "contact_hyperfine_field_T": null}, "Ir3": {"isomer_shift_mm_per_s": 1.0, "quadrupole_splitting_mm_per_s": 2.63, "Vzz_1e21_V_per_m2": 16.0, "asymmetry": 0.65, "Vzz_axis": "at right angles to c", "contact_hyperfine_field_T": null}}, "mean_isomer_shift_mm_per_s": 0.09}, "ground_state": {"method": "r²SCAN", "program": "dft", "energy_above_hull_meV_per_atom": 66, "magnetic_order": "antiferromagnetic", "kind_of_order_is_decided_in_this_method": false}, "notes_on_the_results": {"notes": ["The parameters are for atoms at rest. Velocities are for the γ ray of 73 keV. The splitting has the sign of eQVzz, for the ground level's tabulated quadrupole moment Q of +751 mb (Stone, IAEA, INDC(NDS)-0833, 2021). A site's number counts its element's sites in the structure's order.", "At Ir1 the calculation gives a contact hyperfine field of zero.", "At Ir2 the calculation gives a contact hyperfine field of zero.", "At Ir3 the calculation gives a contact hyperfine field of size 10.9 T.", "By Löwdin's projections in the DFT code, Ir1's d orbitals hold 8.09 electrons, and dxy + dx²−y² − (dxz + dyz)/2 − dz² is −0.20, with z along the axis of Vzz; Ir2's d orbitals hold 8.08 electrons, and dxy + dx²−y² − (dxz + dyz)/2 − dz² is −0.15, with z along the axis of Vzz; Ir3's d orbitals hold 8.10 electrons, and dxy + dx²−y² − (dxz + dyz)/2 − dz² is −0.05, with z along the axis of Vzz. These counts move charge from anions to cations, so they compare only between sites with like neighbours, and to about 0.03 electron. A positive imbalance makes Vzz more positive, but uneven p orbitals, which aren't counted, often outweigh it.", "The isomer shift is against Ir metal, from the density at the nucleus by a straight line that is fitted to the measured shifts of 7 sites. So few sites make the known error itself unsure, and five of them are complex ions, which we calculated in salts of our own choice.", "The remaining notes are on the crystal's structure and ground state.", "The magnetic order is undecided, since the lowest states are too close to rank with confidence."]}, "run_times": {"this_property": ["r²SCAN single point with electric field gradients (20 atoms, 576 k-points, spin-polarised): 2.6 min on 16 vCPUs (Intel Xeon).", "r²SCAN single point with electric field gradients on a coarser k-mesh as a check (20 atoms, 288 k-points, spin-polarised): 7.8 min on 4 vCPUs (Intel Xeon).", "r²SCAN single point (20 atoms, 288 k-points, spin-polarised): 64 s on 16 vCPUs (AMD EPYC).", "Together these used 89 vCPU-minutes."]}}